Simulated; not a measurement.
{"series": "A free film of a compound in the phase monoclinic (P2₁/c) with (111) faces, 6 layers of cations thick, at its crystal's own lattice, bare", "what_changes": "the compound", "about": "These values are gathered from the members' own records, and the series may have further members that aren't given here. A pair of members is compared in the methods that have both. The methods disagree on it if two put it in opposite orders, each by more than any stated margin, and it's otherwise too close to tell if one is within that margin. Signs are counted likewise. A percentage is null where the mean size is within the margin. Agreement between methods doesn't show that they're right.", "quantities": [{"quantity": "the mean surface energy of its two faces, in J/m²", "methods_and_checks": ["Single points, in VASP unless another code is named, on r²SCAN+rVV10 structures that the learned potential PET-MAD searched, at 0 K with static nuclei. One-shot HSE06 is HSE06's energy and levels on r²SCAN+rVV10's orbitals, without self-consistency. r²SCAN+rVV10's bare surface energies, as means over Wulff shapes, against 17 measured on oxides, nearly all by calorimetry on powders: 28% off on average (our mark is 25%), and 7 are too large in size; the changes between them are 79% off (mark 50%), and 37 of 49 go the right way. This missed our marks. The measurements disagree too: monoclinic ZrO2 has 3.45 J/m² by its heat of solution (Radha et al., 2009), and 1.93 by that of adsorbing water (Drazin and Castro, 2015). r²SCAN+rVV10's shifts of the outer atoms, against 18 from diffraction on TiO2, Al2O3, MgO and ZnO: 64% off on average (our mark is 40%), and 12 are too large in size; 16 of 18 have the right sign. This missed our marks. A search with twice the effort, from another seed, found a lower form, by over 0.02 J/m², in 0 of 40 bare films that keep their phase. The largest gain was 0.00 J/m², or 0% of their mean surface energy. The records give the forms so found, but a film with no such start may have missed as much."], "members": [{"member": "HfO2", "r²SCAN+rVV10": 1.732, "r²SCAN": 1.488, "PBEsol": 1.402, "LDA": 1.646, "one-shot HSE06": 1.353}, {"member": "ZrO2", "r²SCAN+rVV10": 1.566, "r²SCAN": 1.341, "PBEsol": 1.284, "LDA": 1.52, "one-shot HSE06": 1.244}, {"member": "Hf0.5Zr0.5O2", "r²SCAN+rVV10": 1.645, "r²SCAN": 1.411, "PBEsol": 1.341, "LDA": 1.582, "one-shot HSE06": 1.295}], "agreement": {"margin": 0.02, "all methods": {"on_each_member's_sign": {"agree": 3, "disagree": 0}, "on_each_pair's_order": {"agree": 3, "disagree": 0}}, "r²SCAN against r²SCAN+rVV10": {"on_each_member's_sign": {"agree": 3, "disagree": 0}, "on_each_pair's_order": {"agree": 3, "disagree": 0}, "mean_difference": -0.234, "mean_absolute_difference_as_percent_of_the_mean_size": 14.2, "mean_absolute_difference_in_changes_between_members_as_percent_of_their_mean_size": 11.4}, "PBEsol against r²SCAN+rVV10": {"on_each_member's_sign": {"agree": 3, "disagree": 0}, "on_each_pair's_order": {"agree": 3, "disagree": 0}, "mean_difference": -0.305, "mean_absolute_difference_as_percent_of_the_mean_size": 18.5, "mean_absolute_difference_in_changes_between_members_as_percent_of_their_mean_size": 28.9}, "LDA against r²SCAN+rVV10": {"on_each_member's_sign": {"agree": 3, "disagree": 0}, "on_each_pair's_order": {"agree": 3, "disagree": 0}, "mean_difference": -0.065, "mean_absolute_difference_as_percent_of_the_mean_size": 3.9, "mean_absolute_difference_in_changes_between_members_as_percent_of_their_mean_size": 24.1}, "one-shot HSE06 against r²SCAN+rVV10": {"on_each_member's_sign": {"agree": 3, "disagree": 0}, "on_each_pair's_order": {"agree": 3, "disagree": 0}, "mean_difference": -0.35, "mean_absolute_difference_as_percent_of_the_mean_size": 21.3, "mean_absolute_difference_in_changes_between_members_as_percent_of_their_mean_size": 34.3}}}, {"quantity": "the film's energy over the compound's usual crystal, in meV per cation", "methods_and_checks": ["Single points, in VASP unless another code is named, on r²SCAN+rVV10 structures that the learned potential PET-MAD searched, at 0 K with static nuclei. One-shot HSE06 is HSE06's energy and levels on r²SCAN+rVV10's orbitals, without self-consistency. r²SCAN+rVV10's bare surface energies, as means over Wulff shapes, against 17 measured on oxides, nearly all by calorimetry on powders: 28% off on average (our mark is 25%), and 7 are too large in size; the changes between them are 79% off (mark 50%), and 37 of 49 go the right way. This missed our marks. The measurements disagree too: monoclinic ZrO2 has 3.45 J/m² by its heat of solution (Radha et al., 2009), and 1.93 by that of adsorbing water (Drazin and Castro, 2015). r²SCAN+rVV10's shifts of the outer atoms, against 18 from diffraction on TiO2, Al2O3, MgO and ZnO: 64% off on average (our mark is 40%), and 12 are too large in size; 16 of 18 have the right sign. This missed our marks. A search with twice the effort, from another seed, found a lower form, by over 0.02 J/m², in 0 of 40 bare films that keep their phase. The largest gain was 0.00 J/m², or 0% of their mean surface energy. The records give the forms so found, but a film with no such start may have missed as much."], "members": [{"member": "HfO2", "r²SCAN+rVV10": 437.7, "r²SCAN": 376.1, "PBEsol": 354.4, "LDA": 415.9, "one-shot HSE06": 341.9}, {"member": "ZrO2", "r²SCAN+rVV10": 402.5, "r²SCAN": 344.7, "PBEsol": 329.9, "LDA": 390.7, "one-shot HSE06": 319.7}, {"member": "Hf0.5Zr0.5O2", "r²SCAN+rVV10": 419.2, "r²SCAN": 359.4, "PBEsol": 341.6, "LDA": 403.0, "one-shot HSE06": 330.0}], "agreement": {"margin": 3.0, "all methods": {"on_each_member's_sign": {"agree": 3, "disagree": 0}, "on_each_pair's_order": {"agree": 3, "disagree": 0}}, "r²SCAN against r²SCAN+rVV10": {"on_each_member's_sign": {"agree": 3, "disagree": 0}, "on_each_pair's_order": {"agree": 3, "disagree": 0}, "mean_difference": -59.7, "mean_absolute_difference_as_percent_of_the_mean_size": 14.2, "mean_absolute_difference_in_changes_between_members_as_percent_of_their_mean_size": 10.8}, "PBEsol against r²SCAN+rVV10": {"on_each_member's_sign": {"agree": 3, "disagree": 0}, "on_each_pair's_order": {"agree": 3, "disagree": 0}, "mean_difference": -77.8, "mean_absolute_difference_as_percent_of_the_mean_size": 18.5, "mean_absolute_difference_in_changes_between_members_as_percent_of_their_mean_size": 30.4}, "LDA against r²SCAN+rVV10": {"on_each_member's_sign": {"agree": 3, "disagree": 0}, "on_each_pair's_order": {"agree": 3, "disagree": 0}, "mean_difference": -16.6, "mean_absolute_difference_as_percent_of_the_mean_size": 4.0, "mean_absolute_difference_in_changes_between_members_as_percent_of_their_mean_size": 28.4}, "one-shot HSE06 against r²SCAN+rVV10": {"on_each_member's_sign": {"agree": 3, "disagree": 0}, "on_each_pair's_order": {"agree": 3, "disagree": 0}, "mean_difference": -89.3, "mean_absolute_difference_as_percent_of_the_mean_size": 21.3, "mean_absolute_difference_in_changes_between_members_as_percent_of_their_mean_size": 36.9}}}, {"quantity": "the film's gap, in eV", "methods_and_checks": ["Single points, in VASP unless another code is named, on r²SCAN+rVV10 structures that the learned potential PET-MAD searched, at 0 K with static nuclei. One-shot HSE06 is HSE06's energy and levels on r²SCAN+rVV10's orbitals, without self-consistency. The crystals' ionisation energies in HSE06, one-shot or self-consistent, against 9 from photoemission on oxides and GaN: 7% off on average (our mark is 10%), and 3 are too large in size; the changes between them are 71% off (mark 50%), and 24 of 27 go the right way. This missed our marks. A search with twice the effort, from another seed, found a lower form, by over 0.02 J/m², in 0 of 40 bare films that keep their phase. The largest gain was 0.00 J/m², or 0% of their mean surface energy. The records give the forms so found, but a film with no such start may have missed as much. One-shot gaps are wider than self-consistent ones by 10% in TiO2, 32% in CeO2, and within 5% of them in our other compounds that had both."], "members": [{"member": "HfO2", "r²SCAN+rVV10": 4.48, "one-shot HSE06": 5.69}, {"member": "ZrO2", "r²SCAN+rVV10": 4.16, "one-shot HSE06": 5.35}, {"member": "Hf0.5Zr0.5O2", "r²SCAN+rVV10": 4.21, "one-shot HSE06": 5.41}], "agreement": {"margin": 0.05, "one-shot HSE06 against r²SCAN+rVV10": {"on_each_member's_sign": {"agree": 3, "disagree": 0}, "on_each_pair's_order": {"agree": 2, "disagree": 0, "too_close_to_tell": 1}, "mean_difference": 1.2, "mean_absolute_difference_as_percent_of_the_mean_size": 28.0, "mean_absolute_difference_in_changes_between_members_as_percent_of_their_mean_size": 6.3}}}, {"quantity": "the crystal's ionisation energy through the film's faces, as their mean, in eV", "methods_and_checks": ["Single points, in VASP unless another code is named, on r²SCAN+rVV10 structures that the learned potential PET-MAD searched, at 0 K with static nuclei. One-shot HSE06 is HSE06's energy and levels on r²SCAN+rVV10's orbitals, without self-consistency. The crystals' ionisation energies in HSE06, one-shot or self-consistent, against 9 from photoemission on oxides and GaN: 7% off on average (our mark is 10%), and 3 are too large in size; the changes between them are 71% off (mark 50%), and 24 of 27 go the right way. This missed our marks. A search with twice the effort, from another seed, found a lower form, by over 0.02 J/m², in 0 of 40 bare films that keep their phase. The largest gain was 0.00 J/m², or 0% of their mean surface energy. The records give the forms so found, but a film with no such start may have missed as much. One-shot gaps are wider than self-consistent ones by 10% in TiO2, 32% in CeO2, and within 5% of them in our other compounds that had both."], "members": [{"member": "HfO2", "r²SCAN+rVV10": 7.38, "one-shot HSE06": 8.12}, {"member": "ZrO2", "r²SCAN+rVV10": 7.23, "one-shot HSE06": 7.96}, {"member": "Hf0.5Zr0.5O2", "r²SCAN+rVV10": 7.3, "one-shot HSE06": 8.03}], "agreement": {"margin": 0.05, "one-shot HSE06 against r²SCAN+rVV10": {"on_each_member's_sign": {"agree": 3, "disagree": 0}, "on_each_pair's_order": {"agree": 3, "disagree": 0}, "mean_difference": 0.733, "mean_absolute_difference_as_percent_of_the_mean_size": 10.0, "mean_absolute_difference_in_changes_between_members_as_percent_of_their_mean_size": 6.7}}}, {"quantity": "the mean surface stress, in N/m", "methods_and_checks": ["Single points, in VASP unless another code is named, on r²SCAN+rVV10 structures that the learned potential PET-MAD searched, at 0 K with static nuclei. One-shot HSE06 is HSE06's energy and levels on r²SCAN+rVV10's orbitals, without self-consistency. It hasn't been checked against measurements. A search with twice the effort, from another seed, found a lower form, by over 0.02 J/m², in 0 of 40 bare films that keep their phase. The largest gain was 0.00 J/m², or 0% of their mean surface energy. The records give the forms so found, but a film with no such start may have missed as much."], "members": [{"member": "HfO2", "r²SCAN+rVV10": 3.51}, {"member": "ZrO2", "r²SCAN+rVV10": 3.1}, {"member": "Hf0.5Zr0.5O2", "r²SCAN+rVV10": 3.29}]}]}